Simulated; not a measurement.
{"formula": "CuAgGa4", "space_group": "P4/mmm", "property": "surface energy and work function", "of": {"face": "(0 0 1)", "termination": "half a plane of Ag, with 2 Ga at 1.73 Å beneath it as cut"}, "method": {"name": "r²SCAN on a slab", "program": "dft", "known_error": "In our r²SCAN tests, work functions were 0.2 eV too low on average and up to 0.7 (37 faces of 16 crystals), and five elements' mean surface energies within 21% of measurement; compounds' are untested."}, "notes": ["The surface stress is rough: in our test on one face of a metal, it went from 0.8 to 1.9 N/m with the mesh and the thickness.", "The cut leaves half of one plane on each side, and a face that ends in a whole plane can have very different values.", "The cut breaks 24.0 Ag–Ga (2.68 Å) bonds per nm², for the two new faces together.", "The slab is bare and stoichiometric. A learned potential (PET-OMat) chose its cut and starting positions, from which r²SCAN relaxed it. A reconstruction may have been missed, and no other thickness was tried."], "values": {"surface_energy_J_per_m2": 0.85, "work_function_eV": 3.99, "tensile_surface_stress_averaged_over_directions_N_per_m": -0.7, "outer_atoms_move_out_from_slab_middle_A": {"Ag": -0.45}}, "structure": {"cell": {"a": 4.081, "c": 6.299}, "sites": [["Cu", "1a", 0, 0, 0], ["Ag", "1d", 0.5, 0.5, 0.5], ["Ga", "4i", 0, 0.5, 0.2246]], "relaxed_in": "r²SCAN", "starting_structure": "a calculated one from the Alexandria database", "slab": {"atoms": 24, "thickness_A": 12.6, "surface_cell": {"a": 5.77, "b": 5.77, "gamma": 90.0}}}, "ground_state": {"method": "r²SCAN", "program": "dft", "energy_above_hull_meV_per_atom": 35, "magnetic_order": "none"}, "run_times": {"this_property": ["The learned potential PET-OMat, first guess at the structure, which DFT may not use (6 atoms): 13 s on 4 vCPUs (AMD EPYC).", "The learned potential PET-OMat, screening and relaxations of candidate slabs, 4 runs (at most 112 atoms): from 30 s (1 face) to 4.1 min (13 faces) on 16 vCPUs, summing to 6.3 min.", "r²SCAN relaxation in a fixed cell, 5 runs (cell with vacuum): from 11 s (24 atoms, 49 k-points, 4 steps) to 48 s (30 atoms, 45 k-points, 6 steps) on 16 vCPUs (AMD EPYC), summing to 2.5 min.", "r²SCAN single point, 7 runs: from 9 s (12 atoms, 1,100 k-points) to 58 s (48 atoms, 70 k-points, cell with vacuum) on 16 vCPUs, summing to 4.5 min.", "r²SCAN single point, 2 runs (6 atoms): 31 s (2,016 k-points) and 51 s (2,128 k-points) on 4 vCPUs (AMD EPYC).", "Together these used 3.7 vCPU-hours.", "These runs were for 5 cuts of its faces together."]}}